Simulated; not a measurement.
{"formula": "CsNiPuS3", "space_group": "Cmcm", "property": "electric field gradients and quadrupole couplings", "method": {"name": "r²SCAN+rVV10", "program": "our DFT code", "known_error": "In our tests on 74 crystals, none a known magnet or with a U, 83 quadrupole couplings lay typically 10% from the measured ones, but small ones can be far off, and in four salts with nearly degenerate d orbitals Fe's Mössbauer splittings were mostly 1.6 to 3 times too large."}, "notes": ["The gradients are for atoms at rest. Vzz is the tensor's principal value of largest size. A coupling is the size of eQVzz/h, for the isotope's tabulated quadrupole moment Q (Stone, IAEA, INDC(NDS)-0833, 2021). A site's number counts its element's sites in the structure's order.", "Spin–orbit coupling is left out, which can move the gradients at and beside Pu. In our tests it moved some heavy elements' by next to nothing, and Bi's in Bi₂Se₃ by over half.", "The gradient at Ni is less sure than the known error says. In our repeats of gradients over 0.3 × 10²¹ V/m² that passed our other checks, our DFT code's and VASP's sizes differed by over a quarter at 17 of 48 sites of Ni and 12 of 44 of Ir, against 4% of all others.", "The gradients are those of the magnetic state, whose order, uneven filling of the orbitals or slight distortion can give a site a gradient or an asymmetry that the structure's symmetry forbids. Where it makes a site's atoms differ, the largest is given. An NQR line leaves out the hyperfine field of that order, which would split it.", "The remaining notes are on the crystal's structure and ground state.", "A partly filled 5f shell has several states in r²SCAN, and a calculation can end in one that is up to 0.1 eV per atom above the lowest, with another gap and another ranking of the magnetic orders.", "r²SCAN puts the filled 5f levels of plutonium too high and the empty ones too low, so the real gap may be much wider than r²SCAN's.", "r²SCAN+rVV10 can choose the wrong magnetic order, or give one to a crystal that really has none."], "caution": "The crystal's structure or ground state is in some doubt; see the notes after the results.", "structure": {"cell": {"a": 3.964, "b": 14.974, "c": 10.331}, "sites": [["Cs", "4c", 0, 0.2631, 0.25], ["Ni", "4c", 0, 0.5367, 0.25], ["Pu", "4a", 0, 0, 0], ["S", "4c", 0, 0.956, 0.25], ["S", "8f", 0, 0.3848, 0.563]], "relaxed_in": "r²SCAN+rVV10", "starting_structure": "a calculated one from the Open Quantum Materials Database"}, "values": {"sites": {"Cs": {"Vzz_1e21_V_per_m2": 7.44, "asymmetry": 0.62, "isotope": "133Cs", "quadrupole_coupling_size_MHz": 0.617, "highest_NQR_line_MHz": 0.127}, "Ni": {"Vzz_1e21_V_per_m2": -11.0, "asymmetry": 0.3, "isotope": "61Ni", "quadrupole_coupling_size_MHz": 43.1, "highest_NQR_line_MHz": 21.9}, "Pu": {"Vzz_1e21_V_per_m2": null}, "S1": {"Vzz_1e21_V_per_m2": -4.85, "asymmetry": 0.73, "Vzz_axis": "along c", "isotope": "33S", "quadrupole_coupling_size_MHz": 8.13, "highest_NQR_line_MHz": 4.42}, "S2": {"Vzz_1e21_V_per_m2": 5.65, "asymmetry": 0.08, "Vzz_axis": "towards a neighbouring Ni", "isotope": "33S", "quadrupole_coupling_size_MHz": 9.49, "highest_NQR_line_MHz": 4.75}}}, "ground_state": {"method": "r²SCAN+rVV10", "program": "our DFT code", "energy_above_hull_meV_per_atom": 0, "magnetic_order": "ferrimagnetic", "kind_of_order_is_decided_in_this_method": false}, "notes_on_the_results": {"notes": ["In 10²¹ V/m², Vzz comes out as −6.19 (asymmetry 0.19) at Pu. That isn't given as a value, since the f shell may be partly filled, and this calculation can't be relied on for which of its orbitals are filled.", "By Löwdin's projections, S1's p orbital along the axis of Vzz holds 1.54 electrons, and the two across it 1.52 each on average; S2's p orbital along the axis of Vzz holds 1.48 electrons, and the two across it 1.55 each on average. These counts move charge from anions to cations, so they compare only between sites with like neighbours, and to about 0.03 electron. In our tests an imbalance of under 0.2 electron followed the gradient poorly.", "The remaining notes are on the crystal's structure and ground state.", "The ground state's moments on plutonium are the spins alone, without the orbital moments that spin–orbit coupling brings. The real moments on plutonium, and their order, may be quite different, or they may vanish.", "The magnetic order is undecided, since the lowest states are too close to rank with confidence."]}, "run_times": {"this_property": ["Our DFT code, r²SCAN+rVV10 single point with electric field gradients, 2 runs (12 atoms, spin-polarised): 83 s (320 k-points) and 2.2 min (800 k-points) on 16 vCPUs (Intel Xeon).", "Our DFT code, r²SCAN+rVV10 single point (12 atoms, 320 k-points, spin-polarised): 97 s on 16 vCPUs (Intel Xeon).", "Together these used 83 vCPU-minutes."]}}